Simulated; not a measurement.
{"formula": "MnSbTe2I", "space_group": "C2/m", "property": "band gap", "method": {"name": "HSE06, without phonons or spin–orbit coupling, but for the values that name the coupling", "program": "dft", "known_error": "We have no test on such magnets, and in our tests on 44 magnetic insulators of 3d metals HSE06 missed the measured gap by 0.7 eV on average."}, "notes": ["Whether the gap is direct is judged in the zone of the magnetic cell, which is twice as large as the crystal's primitive cell and folds its bands.", "That is with the moments along c, and is only an estimate, since a magnet's band edges may be other states in the two methods.", "The remaining notes are on the crystal's structure and ground state.", "r²SCAN+rVV10 can choose the wrong magnetic order, or give one to a crystal that really has none."], "caution": "The crystal's structure or ground state is in some doubt; see the notes after the results.", "values": {"band_gap_eV": 1.61, "gap_type": "indirect", "least_direct_gap_eV": 1.75, "band_gap_with_spin_orbit_eV": 1.45}, "structure": {"cell": {"a": 13.977, "b": 4.22, "c": 10.673, "beta": 89.51}, "sites": [["Mn", "2a", 0, 0, 0], ["Mn", "2c", 0, 0, 0.5], ["Sb", "4i", 0.2877, 0, 0.187], ["Te", "4i", 0.0735, 0, 0.7538], ["Te", "4i", 0.3633, 0, 0.9404], ["I", "4i", 0.3692, 0, 0.5726]], "relaxed_in": "r²SCAN+rVV10", "starting_structure": "a calculated one, made by putting other elements into a structure from the Materials Project or the Crystallography Open Database and relaxing it with the learned potential PET-OMat"}, "ground_state": {"method": "r²SCAN+rVV10", "program": "dft", "energy_above_hull_meV_per_atom": 10, "band_gap_eV": 1.2, "band_gap_with_spin_orbit_eV": 1.05, "magnetic_order": "antiferromagnetic"}, "notes_on_the_results": {"notes": ["The gap with spin–orbit coupling is HSE06's, less the 0.16 eV that the coupling takes from the gap in r²SCAN+rVV10 on this structure.", "The remaining notes are on the crystal's structure and ground state.", "The ground state's band edges weren't searched for again with spin–orbit coupling, so its gap with that may be too wide."]}, "run_times": {"this_property": ["HSE06 single point with band energies (20 atoms, 12 k-points, bands at 7 k-points, spin-polarised): 1.7 min on 32 vCPUs (Intel Xeon).", "PBEsol+U single point (20 atoms, 6 k-points, spin-polarised): 14 s on 4 vCPUs (Intel Xeon).", "HSE06 single point (20 atoms, 12 k-points, spin-polarised): 44 s on 32 vCPUs (Intel Xeon).", "Together these used 78 vCPU-minutes."]}}